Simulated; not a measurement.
{"formula": "LaRhPO", "space_group": "P4/nmm", "property": "electric field gradients and quadrupole couplings", "method": {"name": "r²SCAN", "program": "dft", "known_error": "In our tests on 74 crystals, none a known magnet or with a U, 83 quadrupole couplings lay typically 10% from the measured ones, but small ones can be far off, and in four salts with nearly degenerate d orbitals Fe's Mössbauer splittings were mostly 1.6 to 3 times too large."}, "notes": ["The gradients are for atoms at rest. Vzz is the tensor's principal value of largest size. A coupling is the size of eQVzz/h, for the isotope's tabulated quadrupole moment Q (Stone, IAEA, INDC(NDS)-0833, 2021).", "The gradients are those of the magnetic state, whose order, uneven filling of the orbitals or slight distortion can give a site a gradient or an asymmetry that the structure's symmetry forbids. Where it makes a site's atoms differ, the largest is given. An NQR line leaves out the hyperfine field of that order, which would split it."], "caution": "Some of these results are doubtful; see the notes after them.", "structure": {"origin_choice": 2, "cell": {"a": 4.046, "c": 8.541}, "sites": [["La", "2c", 0.25, 0.25, 0.3556], ["Rh", "2a", 0.75, 0.25, 0], ["P", "2c", 0.25, 0.25, 0.8599], ["O", "2b", 0.75, 0.25, 0.5]], "relaxed_in": "r²SCAN", "starting_structure": "a calculated one from the Alexandria database"}, "values": {"sites": {"La": {"Vzz_1e21_V_per_m2": 3.87, "asymmetry": 0.0, "Vzz_axis": "along c", "isotope": "139La", "quadrupole_coupling_size_MHz": 19.3, "highest_NQR_line_MHz": 4.13}, "Rh": {"Vzz_1e21_V_per_m2": 0.84, "asymmetry": 0.0}, "P": {"Vzz_1e21_V_per_m2": -2.37, "asymmetry": 0.0}, "O": {"Vzz_1e21_V_per_m2": 1.05, "asymmetry": 0.0, "isotope": "17O", "quadrupole_coupling_size_MHz": 0.648, "highest_NQR_line_MHz": 0.194}}}, "ground_state": {"method": "r²SCAN", "program": "dft", "energy_above_hull_meV_per_atom": 0, "magnetic_order": "ferromagnetic", "kind_of_order_is_decided_in_this_method": false}, "notes_on_the_results": {"notes": ["At Rh, P and O, a coarser mesh of k-points may change the gradient by up to a quarter, or by 0.04 × 10²¹ V/m² where it is small.", "The remaining notes are on the crystal's structure and ground state.", "The magnetic order is undecided, since the lowest states are too close to rank with confidence. DFT often gives a metal weak moments that the real one lacks, so this one's may not be real."]}, "run_times": {"this_property": ["r²SCAN single point with electric field gradients, 2 runs (8 atoms, spin-polarised): 25 s (1,280 k-points) and 38 s (2,744 k-points) on 16 vCPUs (AMD EPYC)."]}}